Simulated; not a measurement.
{"formula": "Rb2BaUSe4", "space_group": "P2/m", "property": "relaxed structure and formation energy", "method": {"name": "r²SCAN+rVV10", "program": "dft", "known_error": "On compounds of Pa to Cm in our tests, with or without rVV10, it missed over 50 measured formation enthalpies by 0.07 to 0.08 eV per atom and 147 volumes by 2.2% on average. Its competing phases and elements may have used any of our builds. Put on one zero, their energies agreed within 0.13 meV per atom in nine of ten, but about one magnetic run in fifty ended in another state."}, "notes": ["A learned potential took the relaxation's first steps, and DFT finished it. No distortion of lower symmetry was looked for, except any that an order of spins or orbitals brings, so the crystal may be unstable against one.", "The values with spin–orbit coupling rest on a further run, with no atom moved and the spins started along c. All the others leave it out. With Pa to Cm we haven't tested the coupling's effect on the formation energy against measurement, and it can differ much between functionals and between programs.", "The hull is built from a list of measured and predicted phases of these elements, in the same method. Most of those were relaxed by a learned potential and then loosely by DFT, which in a few left the potential's cell as it was.", "In our tests the cohesive energies of Th to Cm missed by up to 1 eV per atom.", "A label such as Rb1 counts that element's sites, in the structure's order.", "The formation energy is relative to bcc Rb, bcc Ba, α-U and trigonal Se.", "Our list of phases has no other structure of this formula, so none was compared.", "A partly filled 5f shell has several states in r²SCAN, and a calculation can end in one that is up to 0.1 eV per atom above the lowest, with another gap and another ranking of the magnetic orders.", "The moments on uranium are the spins alone, without the orbital moment, which opposes the spin and is usually as large or larger. The real moments on uranium, and their order, may be quite different, or they may vanish.", "Uranium has no stable isotope, so this crystal is radioactive.", "r²SCAN+rVV10 can choose the wrong magnetic order, or give one to a crystal that really has none."], "caution": "Some of these results are doubtful; see the notes after them.", "values": {"formation_energy_eV_per_atom": -1.766, "energy_above_hull_meV_per_atom": 11, "cohesive_energy_eV_per_atom": 4.35, "band_gap_eV": 0.54, "gap_is_direct": false, "least_direct_gap_eV": 0.78, "density_g_per_cm3": 5.2, "volume_Å3_per_atom": 34.41, "magnetic_order": "ferromagnetic", "kind_of_order_is_decided_in_this_method": false, "net_moment_μB_per_formula_unit": 2.0, "formation_energy_with_spin_orbit_eV_per_atom": -1.766, "band_gap_with_spin_orbit_eV": 0.49, "dimensions_of_bonding": 3, "is_polar": false, "nearest_neighbours_Å": {"U–Se": 2.8, "Ba–Se": 3.21, "Rb–Se": 3.36}, "neighbours": {"Rb1": "6 Se (4 at 3.59 and 2 at 3.72 Å) [RbSe₆ octahedron, angles 77 to 103°]", "Rb2": "6 Se at 3.36 Å [RbSe₆ octahedron, angles 75 to 105°]", "Ba": "6 Se (4 at 3.21 and 2 at 3.22 Å) [BaSe₆ octahedron, angles 78 to 102°]", "U": "6 Se (2 at 2.80 and 4 at 2.95 Å) [USe₆ octahedron, angles 82 to 98°]", "Se1": "1 U at 2.80 Å, 2 Ba at 3.21 Å and 3 Rb (2 at 3.36 and 1 at 3.72 Å)", "Se2": "2 U at 2.95 Å, 1 Ba at 3.22 Å and 3 Rb (1 at 3.36 and 2 at 3.59 Å)"}, "lowest_mixture_of_other_formulas": [{"formula": "Rb2USe3", "space_group": "C2/m", "share_of_atoms": 0.75, "formation_energy_eV_per_atom": -1.571, "structure_is_by_analogy": true}, {"formula": "BaSe", "space_group": "Fm-3m", "share_of_atoms": 0.25, "formation_energy_eV_per_atom": -2.395, "structure_is_from": "the Materials Project"}], "energy_above_that_mixture_meV_per_atom": 11}, "structure": {"cell": {"a": 7.884, "b": 4.452, "c": 8.247, "beta": 108}, "sites": [["Rb", "1a", 0, 0, 0], ["Rb", "1e", 0.5, 0.5, 0], ["Ba", "1f", 0, 0.5, 0.5], ["U", "1g", 0.5, 0, 0.5], ["Se", "2m", 0.2759, 0, 0.706], ["Se", "2n", 0.2926, 0.5, 0.3002]], "relaxed_in": "r²SCAN+rVV10", "before_relaxation": {"source": "a calculated one from the Alexandria database", "space_group": "P2/m", "cell": {"a": 7.981, "b": 4.477, "c": 8.376, "beta": 107.98}, "sites": [["Rb", "1a", 0, 0, 0], ["Rb", "1e", 0.5, 0.5, 0], ["Ba", "1f", 0, 0.5, 0.5], ["U", "1g", 0.5, 0, 0.5], ["Se", "2m", 0.2767, 0, 0.7037], ["Se", "2n", 0.2965, 0.5, 0.3049]]}}, "notes_on_the_results": {"notes": ["Another state ties with parallel spins, which are shown by convention.", "Through its 6 Se, Ba shares edges with 2 Ba and 4 U. Through its 6 Se, U shares edges with 4 Ba and 2 U. That count leaves out Rb.", "The magnetic order is undecided, since the lowest states are too close to rank with confidence.", "The band gap is indirect, from Γ to the zone-boundary point k = (0, 0.5, 0.5). Both edges of the gap belong to the majority spin. The least direct gap within one spin lies at the zone-boundary point k = (0.5, 0, −0.5). r²SCAN puts the filled 5f levels of uranium too high and the empty ones too low, so the real gap may be much wider than r²SCAN's. Here k is in the reciprocal axes of the conventional cell."]}, "run_times": {"relaxation_and_ground_state": ["The learned potential PET-OMat, first guess at the structure, which DFT may not use (8 atoms): 9 s on 4 vCPUs (AMD EPYC).", "r²SCAN+rVV10 single point, 7 runs (8 atoms): from 17 s (72 k-points, light settings) to 60 s (72 k-points, spin-polarised, light settings) on 4 vCPUs (Intel Xeon), summing to 4.2 min.", "r²SCAN+rVV10 single point, 16 runs (spin-polarised): from 9 s (16 atoms, 36 k-points, light settings) to 39 s (32 atoms, 20 k-points, light settings) on 16 vCPUs, summing to 5.5 min.", "r²SCAN+rVV10 relaxation (8 atoms, 72 k-points, spin-polarised, 5 steps): 1.7 min on 16 vCPUs (Intel Xeon).", "r²SCAN+rVV10 single point with band energies, 3 runs (8 atoms, spin-polarised): from 18 s (48 k-points, bands at 18 k-points) to 34 s (140 k-points, bands at 140 k-points) on 16 vCPUs (Intel Xeon), summing to 82 s.", "r²SCAN+rVV10+SOC single point with band energies (8 atoms, 48 k-points, bands at 18 k-points): 41 s on 16 vCPUs (Intel Xeon).", "Together these used 2.8 vCPU-hours."]}}